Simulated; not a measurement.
{"formula": "Rb2SrPa2O7", "space_group": "I4/mmm", "property": "electric field gradients and quadrupole couplings", "method": {"name": "r²SCAN", "program": "dft", "known_error": "In our tests on 74 crystals, 83 quadrupole couplings of various elements lay typically 10% from the measured ones, and within 25% four times in five, though small ones can be far off."}, "notes": ["The gradients are for atoms at rest. Vzz is the tensor's principal value of largest size. A coupling is the size of eQVzz/h, for the isotope's tabulated quadrupole moment Q (Stone, IAEA, INDC(NDS)-0833, 2021). A site's number counts its element's sites in the structure's order. The gradients are calculated with harder PAW data than usual, which can change the gradients at elements other than Pa by about a tenth.", "Spin–orbit coupling is left out, which can move the gradients at and beside Pa. In our tests it moved some heavy elements' by next to nothing, and Bi's in Bi₂Se₃ by over half.", "The remaining notes are on the crystal's structure and ground state.", "Few compounds of Pa have been made, so a missing competing phase is likelier than usual.", "Where empty 5f levels set the gap, that in r²SCAN can be far narrower than a hybrid functional's, and we haven't tested it against measurement.", "With spin–orbit coupling a gap in r²SCAN is usually too narrow, so it needn't be nearer the real one than the gap without."], "values": {"sites": {"Rb": {"Vzz_1e21_V_per_m2": -0.71, "asymmetry": 0.0, "isotope": "87Rb", "quadrupole_coupling_size_MHz": 2.28, "highest_NQR_line_MHz": 1.14}, "Sr": {"Vzz_1e21_V_per_m2": -0.186, "asymmetry": 0.0, "isotope": "87Sr", "quadrupole_coupling_size_MHz": 1.37, "highest_NQR_line_MHz": 0.228}, "Pa": {"Vzz_1e21_V_per_m2": -3.34, "asymmetry": 0.0, "Vzz_axis": "along c (towards a neighbouring O)"}, "O1": {"Vzz_1e21_V_per_m2": 0.68, "asymmetry": 0.0, "isotope": "17O", "quadrupole_coupling_size_MHz": 0.42, "highest_NQR_line_MHz": 0.126}, "O2": {"Vzz_1e21_V_per_m2": -2.19, "asymmetry": 0.0, "isotope": "17O", "quadrupole_coupling_size_MHz": 1.36, "highest_NQR_line_MHz": 0.407}, "O3": {"Vzz_1e21_V_per_m2": 1.7, "asymmetry": 0.6, "isotope": "17O", "quadrupole_coupling_size_MHz": 1.05, "highest_NQR_line_MHz": 0.297}}}, "structure": {"cell": {"a": 4.384, "c": 22.938}, "sites": [["Rb", "4e", 0, 0, 0.1941], ["Sr", "2a", 0, 0, 0], ["Pa", "4e", 0, 0, 0.4052], ["O", "2b", 0, 0, 0.5], ["O", "4e", 0, 0, 0.3168], ["O", "8g", 0, 0.5, 0.0813]], "relaxed_in": "r²SCAN", "starting_structure": "a calculated one from the Alexandria database"}, "ground_state": {"method": "r²SCAN", "program": "dft", "energy_above_hull_meV_per_atom": 33, "magnetic_order": "none"}, "run_times": {"this_property": ["r²SCAN single point with electric field gradients (12 atoms, 243 k-points, 800 eV cutoff): 77 s on 4 vCPUs (Intel Xeon)."]}}